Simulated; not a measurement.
{"formula": "LaNiCuSn2", "space_group": "P4/nmm", "property": "relaxed structure and formation energy", "method": {"name": "r²SCAN", "program": "dft", "known_error": "On alloys and other crystals with few anions or none in our tests, it missed measured formation enthalpies by 0.05 eV per atom and volumes by 1.5% on average. Its competing phases and elements may have used any of our builds. Put on one zero, their energies agreed within 0.13 meV per atom in nine of ten, but about one magnetic run in fifty ended in another state."}, "notes": ["A learned potential took the relaxation's first steps, and DFT finished it. No distortion of lower symmetry was looked for, except any that an order of spins or orbitals brings, so the crystal may be unstable against one.", "The values with spin–orbit coupling rest on a further run, with no atom moved. All the others leave it out.", "The hull is built from a list of measured and predicted phases of these elements, in the same method. Most of those were relaxed by a learned potential and then loosely by DFT, which in a few left the potential's cell as it was.", "In our tests the cohesive energies of 22 transition metals missed by 0.4 eV per atom on average, and a compound carries its elements' errors in proportion.", "The states at the Fermi level are averaged over about 0.1 eV.", "A label such as Sn1 counts that element's sites, in the structure's order.", "The formation energy is relative to double hcp La, ferromagnetic fcc Ni, fcc Cu and grey Sn.", "Our list of phases has no other structure of this formula, so none was compared.", "r²SCAN puts grey tin, the reference for Sn, about 0.1 eV per atom too far below white tin, the metal (against the real difference in Mehl et al., arXiv:2010.07168). So a metal's formation energy can be about 0.1 eV too high for each Sn atom, as our fit to measured intermetallics also finds, with a wide scatter. That changes its energy above the hull only where elemental Sn is a competing phase."], "structure": {"origin_choice": 2, "cell": {"a": 4.467, "c": 10.42}, "sites": [["La", "2c", 0.25, 0.25, 0.2453], ["Ni", "2c", 0.25, 0.25, 0.6229], ["Cu", "2a", 0.75, 0.25, 0], ["Sn", "2b", 0.75, 0.25, 0.5], ["Sn", "2c", 0.25, 0.25, 0.8655]], "relaxed_in": "r²SCAN", "before_relaxation": {"source": "a calculated one from the Open Quantum Materials Database", "space_group": "P4/nmm", "origin_choice": 2, "cell": {"a": 4.495, "c": 10.443}, "sites": [["La", "2c", 0.25, 0.25, 0.2454], ["Ni", "2c", 0.25, 0.25, 0.6237], ["Cu", "2a", 0.75, 0.25, 0], ["Sn", "2b", 0.75, 0.25, 0.5], ["Sn", "2c", 0.25, 0.25, 0.8656]]}}, "values": {"formation_energy_eV_per_atom": -0.564, "energy_above_hull_meV_per_atom": 0, "cohesive_energy_eV_per_atom": 4.36, "band_gap_eV": 0.0, "states_at_fermi_level_per_eV_per_atom": 0.42, "unenhanced_sommerfeld_coefficient_mJ_per_K2_per_mol_of_atoms": 0.99, "density_g_per_cm3": 7.96, "volume_Å3_per_atom": 20.79, "magnetic_order": "none", "formation_energy_with_spin_orbit_eV_per_atom": -0.564, "band_gap_with_spin_orbit_eV": 0.0, "states_at_fermi_level_with_spin_orbit_per_eV_per_atom": 0.42, "dimensions_of_bonding": 3, "is_polar": false, "nearest_neighbours_Å": {"Ni–Sn": 2.53, "Cu–Sn": 2.64, "La–Sn": 3.36}, "neighbours": {"La": "8 Sn (4 at 3.36 and 4 at 3.47 Å), 4 Cu at 3.39 Å and 4 Ni at 3.44 Å [1 more Sn at 3.96 Å]", "Ni": "5 Sn (1 at 2.53 and 4 at 2.57 Å) and 4 La at 3.44 Å", "Cu": "4 Sn at 2.64 Å, 4 Cu at 3.16 Å and 4 La at 3.39 Å", "Sn1": "4 Ni at 2.57 Å, 4 Sn at 3.16 Å and 4 La at 3.47 Å [distorted cuboctahedron]", "Sn2": "1 Ni at 2.53 Å, 4 Cu at 2.64 Å and 4 La at 3.36 Å [1 more La at 3.96 Å]"}, "lowest_mixture_of_other_formulas": [{"formula": "LaNiSn2", "space_group": "Cmcm", "share_of_atoms": 0.8, "formation_energy_eV_per_atom": -0.698, "structure_is_from": "the Materials Project"}, {"formula": "Cu", "share_of_atoms": 0.2}], "energy_above_that_mixture_meV_per_atom": -6}, "notes_on_the_results": {"notes": ["The relaxed crystal is itself among the listed phases, one from OQMD.", "No lower state came from starting with parallel or opposed spins."]}, "run_times": {"relaxation_and_ground_state": ["The learned potential PET-OMat, first guess at the structure, which DFT may not use (10 atoms): 10 s on 4 vCPUs (AMD EPYC).", "r²SCAN single point, 8 runs (10 atoms): from 10 s (196 k-points, light settings) to 27 s (192 k-points, spin-polarised, light settings) on 4 vCPUs (AMD EPYC), summing to 2.3 min.", "r²SCAN single point, 4 runs (20 atoms, spin-polarised, light settings): from 16 s (98 k-points) to 31 s (96 k-points) on 16 vCPUs (AMD EPYC), summing to 83 s.", "r²SCAN relaxation (10 atoms, 196 k-points, 4 steps): 10 s on 16 vCPUs (AMD EPYC).", "r²SCAN single point with band energies (10 atoms, 256 k-points, bands at 121 k-points): 9 s on 16 vCPUs (AMD EPYC).", "r²SCAN single point with density of states (10 atoms, 147 k-points, 1,176-point k-mesh for the density of states): 10 s on 16 vCPUs (AMD EPYC).", "r²SCAN+SOC single point with density of states (10 atoms, 147 k-points, 1,176-point k-mesh for the density of states): 38 s on 16 vCPUs (AMD EPYC).", "Together these used 50 vCPU-minutes."]}}